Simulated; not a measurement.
{"formula": "YSeF", "space_group": "P6_3/mmc", "property": "orbital make-up of the electronic states", "method": {"name": "r²SCAN, with Löwdin's projections of the states", "program": "our DFT code", "known_error": "In our tests on 61 crystals, our DFT code and VASP agreed within 0.05 eV on a centre and 1 point on a share nine times in ten, but another choice of orbitals often changes a share by 10 to 60% of itself, and typically moves a centre by 0.1 eV, or by 0.3 for an early metal's d and 0.7 for a metal's p."}, "notes": ["Our DFT code projects the states on free atoms' orbitals, made orthogonal by Löwdin's method, and our own script averages over energy, so counts and shares are approximate.", "A shell's centre is the mean energy of the middle 80% of its filled states, over all its element's atoms, and its marks are the means around their 10% and 90% points. Its count includes its share of the bonds, so a formally empty shell has one too.", "What a shell has below the lowest energy that is counted, as in the 2s bands of N, O and F, is left out, so its count can be short.", "Energies are from the valence-band top, and states are counted down to −12 eV. A shell may have gaps between its marks, so its centre is a mean and needn't be a level. Weight in a distant band can pull a mark far out, and the centre too.", "The shares of the highest filled and the lowest empty state are means over any states that are degenerate with them. Those within 0.3 eV can differ, since a flatter band nearby can outweigh that state.", "The rest of the states lies in shells that aren't named, such as most elements' outer s, or in no orbital, as between the atoms. Most metals' empty p shells aren't projected on, so their neighbours' counts and shares take in part of that weight.", "The d shell of Y is wide enough to take in part of the neighbours' states, so its weight in the filled states can be too high.", "These states are calculated without spin–orbit coupling, which would split Se 4p.", "The remaining notes are on the crystal's structure and ground state.", "The gap in r²SCAN is typically 20 to 30% too narrow, by our tests."], "caution": "The crystal's structure or ground state is in some doubt; see the notes after the results.", "values": {"filled_shells": {"Y 4d": {"electrons_per_atom": 1.4, "centre_eV": -3.37, "lower_mark_eV": -9.8, "upper_mark_eV": -1.3}, "Se 4p": {"electrons_per_atom": 4.8, "centre_eV": -1.79, "lower_mark_eV": -3.0, "upper_mark_eV": -0.8}, "F 2p": {"electrons_per_atom": 5.6, "centre_eV": -5.02, "lower_mark_eV": -6.6, "upper_mark_eV": -3.9}}, "shares_within_0.3_eV_of_the_valence_band_top_percent": {"Se 4p": 93, "Y 4d": 5, "the rest": 1}, "shares_within_0.3_eV_of_the_conduction_band_bottom_percent": {"Y 4d": 86, "Se 4p": 7, "F 2p": 1, "the rest": 7}, "shares_of_the_highest_filled_state_percent": {"Se 4p": 99, "the rest": 1}, "shares_of_the_lowest_empty_state_percent": {"Y 4d": 88, "Se 4p": 5, "the rest": 7}}, "structure": {"cell": {"a": 4.082, "c": 17.804}, "sites": [["Y", "2a", 0, 0, 0], ["Y", "2c", "1/3", "2/3", 0.25], ["Se", "4f", "1/3", "2/3", 0.089], ["F", "2b", 0, 0, 0.25], ["F", "2d", "1/3", "2/3", 0.75]], "relaxed_in": "r²SCAN", "starting_structure": "a calculated one from the Alexandria database"}, "ground_state": {"method": "r²SCAN", "program": "our DFT code", "energy_above_hull_meV_per_atom": 39, "magnetic_order": "none"}, "notes_on_the_results": {"notes": ["The remaining notes are on the crystal's structure and ground state.", "Another structure of this formula, one from the Materials Project in space group P2_1/m, lies 27 meV per atom below the crystal."]}, "run_times": {"this_property": ["Our DFT code, r²SCAN single point with density of states (12 atoms, 147 k-points, 1,024-point k-mesh for the density of states): 20 s on 16 vCPUs (Intel Xeon)."]}}